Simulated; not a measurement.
{"formula": "Ca2Pt3Sn", "space_group": "R-3m", "property": "band gap", "method": {"name": "HSE06, without phonons or spin–orbit coupling", "program": "dft", "known_error": "In our tests HSE06 closed several narrow gaps, of up to 0.3 eV, and an optical one of 0.75 eV. A zero can also be false where the real crystal has a lower symmetry."}, "structure": {"cell": {"a": 5.66, "c": 12.925}, "sites": [["Ca", "6c", 0, 0, 0.3759], ["Pt", "9d", 0.5, 0, 0.5], ["Sn", "3a", 0, 0, 0]], "relaxed_in": "r²SCAN", "starting_structure": "a calculated one from the Alexandria database"}, "values": {"band_gap_eV": 0.0, "band_gap_with_spin_orbit_eV": null}, "ground_state": {"method": "r²SCAN", "program": "dft", "energy_above_hull_meV_per_atom": 39, "band_gap_eV": 0.0, "band_gap_with_spin_orbit_eV": 0.0, "magnetic_order": "none"}, "notes_on_the_results": {"notes": ["HSE06 with spin–orbit coupling wasn't run, since so plain a metal would have no gap with it either."]}, "run_times": {"this_property": ["HSE06 single point with band energies (6 atoms, 5×5×5 k-mesh, bands at 9 k-points): 22 s on 16 vCPUs (AMD EPYC)."]}}